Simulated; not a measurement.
{"property": "hyperfine couplings of a paramagnetic defect, as ESR and ENDOR would see them", "host": "α-Al₂O₃", "formula": "Al2O3", "defect": "Ga on a site of Al next to Ga on a site of Al", "symbol": "Ga_Al–Ga_Al", "charge": 1, "spin_S": "1/2", "method": "Every coupling is calculated by DFT, and not measured, in the plane-wave PAW program VASP 6.6.1 (a patched build), with the tensors as in Szász, Hornos, Marsman and Gali (Phys. Rev. B 88, 075202). Each is under its method's name: the screened hybrid HSE06; DD-PBE0, an unscreened hybrid with a share of 1/ε∞ = 0.322 of exact exchange (with ε∞ from r²SCAN in our DFT code); the meta-GGA r²SCAN; or the GGA PBEsol. With less exact exchange a trapped carrier tends to spread further. The cell has 190 sites, on r²SCAN's lattice from our DFT code, with the Γ point alone, a cutoff of 405 eV and the PAW files Al_GW, Ga_d_GW and O. The starting structure and the spin came from an earlier search over sites, shapes and spins, in r²SCAN and HSE06 in our DFT code. HSE06 relaxed it at that spin, aiming at forces under 0.05 eV/Å. Each method was then made self-consistent at that one structure and spin, from HSE06's orbitals. The contact term includes VASP's perturbative term for the core's polarisation at O, which VASP finds with a GGA's potential in every method. It leaves out the frozen core's polarisation at Al and Ga. The calculation is scalar-relativistic, with no spin–orbit coupling, and so has no g shift and no orbital term. It has no vibrations either. Nuclear spins, moments and abundances are from EasySpin's table, after Stone (IAEA INDC(NDS)-0658 and 0650).", "lab_check": "For nuclei other than transition-metal guests' own, the method passed its check against 73 measured couplings of 45 centres: HSE06's median error in a coupling's size was 7%, with 65 within 30%. DD-PBE0's was 7%, r²SCAN's 10% and PBEsol's 19%. HSE06's median error in 16 measured quadrupole couplings' sizes was 8%, and 58 of 71 centres had the point group of their source's model. Signs weren't checked, and many of the measured values were read from abstracts or from others' tables. Another 8 measured centres have no finished calculation.", "known_error": "In tests in HSE06 on a few centres, the largest coupling of the atom with the most spin changed by up to 7% in a cell twice as large (5 centres, in SiC, AlN, Si₃N₄ and HfO₂), by up to 3% with a higher cutoff and finer grids (9 centres), and by under 1% when relaxed further (10). In the first two of those tests, weaker couplings changed by up to 11% and 6%. All of those were at the Γ point. For five more centres in smaller cells of InGaZnO₄, In₂O₃ and ZnO, three of them at a mean-value point, the higher cutoff and finer grids changed none by over 4%. In narrower gaps the spin reaches further, and the errors are larger: for Se⁺ in Si, in PBEsol, 512 sites on a mesh changed the nearest Si's coupling by about 20%, and a weaker one by over a factor of two. Each PAW file was tested on a few small radicals or free ions, against all-electron X2C in PySCF in the same functional, with the coupling's operator by our own code. Each isotope below has VASP's error in a for the worst test with s-like spin, and for the worst with pure p or d spin, whose a comes from polarisation alone, where there was such a test. Those errors are percentages of the all-electron HSE06 value, and a positive one lies on the side away from zero. With p or d spin, much of r²SCAN's and PBEsol's difference from HSE06 in a is this error in the core's treatment, so b and the atoms' spins compare the functionals more fairly. The field gradients weren't tested in that way. Quadrupole couplings of B, Zn, Ga, Ge and In may be somewhat off. Searching 61 defects again, with three times the random moves, found a lower state at 7 of their 183 stable charges (4%).", "definitions": "Couplings are for H = S·A·I, with the state's whole spin S, and include the sign of the isotope's magnetic moment. The isotropic part a is the contact term. The axial part b is half of the dipolar principal value of largest size, so an axial tensor has a + 2b along its axis and a − b across it. At g = 2, 28.0 MHz splits a line by 1 mT. Vzz is the electric field gradient's principal value of largest size, and η is |Vxx − Vyy|/|Vzz|. In the methods other than HSE06, b and Vzz are from the principal values whose axes lie nearest to HSE06's. An atom's spin is the net spin, in electrons, of all the space that is nearer to it than to any other atom, so a vacancy's is shared among its neighbours. The parts by angular momentum are those within its PAW sphere, which misses much of a diffuse orbital and can take in some of a neighbour's. Places are in Å from the defect's middle. They and the axes are in the Cartesian frame of the primitive cell below. A small v is a vacancy.", "notes": ["The quadrupole coupling of Al may be somewhat too small, through its PAW file."], "structure_in_HSE06": {"in_words": "One Ga lies on a 6-fold site of Al, with 6 O at 1.87 to 2.15 Å. One Ga lies on a 6-fold site of Al, with 6 O at 1.84 to 2.39 Å. Those two atoms are 2.87 Å apart.", "atoms_as_element_x_y_z_spin": ["Ga 0.03 0.02 -1.44 0.00", "Ga -0.03 -0.02 1.44 0.00", "O -0.95 -1.42 2.20 0.00", "O -0.73 -1.50 -2.20 0.00", "O 1.72 -0.02 2.13 0.02", "O -0.70 1.59 2.15 0.01", "O -0.91 1.48 -2.19 0.01", "O 1.76 0.17 -2.20 0.00", "O -1.44 0.06 0.00 0.00", "O 0.79 -1.20 -0.01 0.01", "O 0.86 1.53 -0.15 0.65", "O 1.65 2.69 -2.12 0.24"]}, "spin_on_all_atoms_by_element": {"HSE06": {"Al": -0.02, "Ga": 0.0, "O": 1.02}, "DD-PBE0": {"Al": -0.02, "Ga": 0.0, "O": 1.02}, "r²SCAN": {"Al": -0.02, "Ga": 0.0, "O": 1.02}, "PBEsol": {"Al": -0.01, "Ga": 0.0, "O": 1.01}}, "isotopes": {"⁶⁹Ga": {"I": "3/2", "γ/2π_MHz/T": 10.248, "Q_barn": 0.171, "natural_abundance_percent": 60.108, "tests_on_radicals": {"with s-like spin": {"all_electron_a_in_HSE06_MHz": 1783, "VASP's_error_percent": {"HSE06": -1, "r²SCAN": -3, "PBEsol": 0}}, "with pure p spin": {"all_electron_a_in_HSE06_MHz": -310, "VASP's_error_percent": {"HSE06": 22, "r²SCAN": 31, "PBEsol": 5}}, "VASP's_error_in_b_in_HSE06_percent": -2}}, "¹⁷O": {"I": "5/2", "γ/2π_MHz/T": -5.774, "Q_barn": -0.0256, "natural_abundance_percent": 0.038, "tests_on_radicals": {"with s-like spin": {"all_electron_a_in_HSE06_MHz": -275, "VASP's_error_percent": {"HSE06": 3, "r²SCAN": 15, "PBEsol": 6}}, "with pure p spin": {"all_electron_a_in_HSE06_MHz": -58.8, "VASP's_error_percent": {"HSE06": 5, "r²SCAN": 69, "PBEsol": 19}}, "VASP's_error_in_b_in_HSE06_percent": 2}}, "²⁷Al": {"I": "5/2", "γ/2π_MHz/T": 11.103, "Q_barn": 0.1466, "natural_abundance_percent": 100.0, "tests_on_radicals": {"with s-like spin": {"all_electron_a_in_HSE06_MHz": 640, "VASP's_error_percent": {"HSE06": -1, "r²SCAN": -5, "PBEsol": 0}}, "with pure p spin": {"all_electron_a_in_HSE06_MHz": -118, "VASP's_error_percent": {"HSE06": 4, "r²SCAN": 11, "PBEsol": -4}}, "VASP's_error_in_b_in_HSE06_percent": 0}}}, "about_the_shells": "No symmetry was imposed on the runs. The approximate point group has those of the crystal's operations that keep the nearby atoms within 0.07 Å (0.2 Å in a flexible network, if its bonds match), and the main spins and their couplings within 15%, in HSE06 or on a mesh if one was run. Spins and tensors are averaged over it, since the supercell and its k-point often have less symmetry than the defect. Where they split like nuclei by more than that, the group found is too low. A shell is the nuclei of one element that lie about as far from the defect's middle and whose principal values match within about 5% of the largest, by symmetry or by chance. Its values are their mean, and its place, neighbours and axis are those of one of them. Only the defect's own atoms, those with the most spin and the most strongly coupled are given, and none that lies nearly as close to the defect's image in the next cell. The values are for one frozen structure, whose spin can be gathered on fewer atoms than ESR finds. A real centre that hops or tunnels between like distortions shows their average, and one on another of the host's sites may differ.", "approximate_point_group": "C1", "shells": [{"nucleus": "⁶⁹Ga", "count": 1, "role": "the defect's own", "place_Å": "-0.03 -0.02 1.44", "from_the_nearest_atom_with_the_most_spin_Å": 2.39, "neighbours": "5 O at 1.84 to 2.04 Å", "spin_on_each_atom": {"HSE06": 0.0, "DD-PBE0": 0.0, "r²SCAN": 0.0, "PBEsol": 0.002}, "spin_in_its_sphere_in_HSE06": {"s": -0.003, "p": -0.004, "d": 0.006}, "isotropic_a_MHz": {"HSE06": -57.4, "DD-PBE0": -61.1, "r²SCAN": -53.3, "PBEsol": -29.9}, "axial_b_MHz": {"HSE06": 1.67, "DD-PBE0": 1.81, "r²SCAN": 1.43, "PBEsol": 1.65}, "principal_values_in_HSE06_MHz": [-59.4, -58.8, -54.1], "axis_of_b_in_HSE06": "-0.28 -0.65 0.71", "quadrupole_coupling_eQVzz/h_MHz": {"HSE06": 23.6, "DD-PBE0": 24.2, "r²SCAN": 22.5, "PBEsol": 21.5}, "η_in_HSE06": 0.2}, {"nucleus": "⁶⁹Ga", "count": 1, "role": "the defect's own", "place_Å": "0.03 0.02 -1.44", "from_the_nearest_atom_with_the_most_spin_Å": 2.15, "neighbours": "6 O at 1.87 to 2.15 Å", "spin_on_each_atom": {"HSE06": -0.004, "DD-PBE0": -0.004, "r²SCAN": -0.003, "PBEsol": -0.002}, "spin_in_its_sphere_in_HSE06": {"s": -0.001, "p": -0.002, "d": -0.001}, "isotropic_a_MHz": {"HSE06": -17.4, "DD-PBE0": -17.2, "r²SCAN": -18.8, "PBEsol": -18.8}, "axial_b_MHz": {"HSE06": 0.33, "DD-PBE0": 0.32, "r²SCAN": 0.4, "PBEsol": 0.4}, "principal_values_in_HSE06_MHz": [-17.8, -17.5, -16.7], "axis_of_b_in_HSE06": "0.78 0.56 -0.28", "quadrupole_coupling_eQVzz/h_MHz": {"HSE06": 18.2, "DD-PBE0": 18.8, "r²SCAN": 17.0, "PBEsol": 16.2}, "η_in_HSE06": 0.2}, {"nucleus": "¹⁷O", "count": 1, "role": "the one with the most spin in HSE06", "place_Å": "0.86 1.53 -0.15", "neighbours": "2 Al at 1.86 to 1.91 Å and 1 Ga at 2.15 Å", "spin_on_each_atom": {"HSE06": 0.65, "DD-PBE0": 0.704, "r²SCAN": 0.548, "PBEsol": 0.444}, "spin_in_its_sphere_in_HSE06": {"s": 0.011, "p": 0.541}, "isotropic_a_MHz": {"HSE06": -48.5, "DD-PBE0": -55.1, "r²SCAN": -74.7, "PBEsol": -23.4}, "core's_part_of_a_in_HSE06_MHz": 86.4, "axial_b_MHz": {"HSE06": -102, "DD-PBE0": -110, "r²SCAN": -87.0, "PBEsol": -68.6}, "principal_values_in_HSE06_MHz": [-253, 54.4, 53.3], "axis_of_b_in_HSE06": "0.09 -0.57 0.82", "quadrupole_coupling_eQVzz/h_MHz": {"HSE06": -11.3, "DD-PBE0": -12.3, "r²SCAN": -9.1, "PBEsol": -6.82}, "η_in_HSE06": 0.24}, {"nucleus": "¹⁷O", "count": 1, "place_Å": "1.65 2.69 -2.12", "from_the_nearest_atom_with_the_most_spin_Å": 2.42, "neighbours": "4 Al at 1.89 to 2.08 Å", "spin_on_each_atom": {"HSE06": 0.241, "DD-PBE0": 0.214, "r²SCAN": 0.247, "PBEsol": 0.232}, "spin_in_its_sphere_in_HSE06": {"s": 0.006, "p": 0.211}, "isotropic_a_MHz": {"HSE06": -30.9, "DD-PBE0": -33.3, "r²SCAN": -39.1, "PBEsol": -16.9}, "core's_part_of_a_in_HSE06_MHz": 34.3, "axial_b_MHz": {"HSE06": -40.9, "DD-PBE0": -37.0, "r²SCAN": -41.3, "PBEsol": -37.2}, "principal_values_in_HSE06_MHz": [-113, 10.1, 10.0], "axis_of_b_in_HSE06": "-0.44 -0.44 0.78", "quadrupole_coupling_eQVzz/h_MHz": {"HSE06": -2.53, "DD-PBE0": -2.06, "r²SCAN": -2.54, "PBEsol": -2.14}, "η_in_HSE06": 0.5}, {"nucleus": "²⁷Al", "count": 1, "place_Å": "2.56 1.44 -0.89", "from_the_nearest_atom_with_the_most_spin_Å": 1.86, "neighbours": "6 O at 1.82 to 1.99 Å", "spin_on_each_atom": {"HSE06": -0.009, "DD-PBE0": -0.01, "r²SCAN": -0.007, "PBEsol": -0.004}, "spin_in_its_sphere_in_HSE06": {"s": -0.003, "p": -0.005, "d": -0.002}, "isotropic_a_MHz": {"HSE06": -25.9, "DD-PBE0": -27.5, "r²SCAN": -21.3, "PBEsol": -16.6}, "axial_b_MHz": {"HSE06": 0.9, "DD-PBE0": 1.01, "r²SCAN": 0.58, "PBEsol": 0.44}, "principal_values_in_HSE06_MHz": [-27.0, -26.6, -24.1], "axis_of_b_in_HSE06": "0.82 0.09 -0.56", "quadrupole_coupling_eQVzz/h_MHz": {"HSE06": -2.82, "DD-PBE0": -2.82, "r²SCAN": -2.83, "PBEsol": -3.13}, "η_in_HSE06": 0.7}, {"nucleus": "²⁷Al", "count": 1, "place_Å": "0.01 2.90 0.87", "from_the_nearest_atom_with_the_most_spin_Å": 1.91, "neighbours": "6 O at 1.84 to 1.96 Å", "spin_on_each_atom": {"HSE06": -0.005, "DD-PBE0": -0.005, "r²SCAN": -0.005, "PBEsol": -0.003}, "spin_in_its_sphere_in_HSE06": {"s": -0.002, "p": -0.004, "d": -0.001}, "isotropic_a_MHz": {"HSE06": -15.1, "DD-PBE0": -15.9, "r²SCAN": -14.3, "PBEsol": -11.5}, "axial_b_MHz": {"HSE06": 0.93, "DD-PBE0": 0.98, "r²SCAN": 0.68, "PBEsol": 0.57}, "principal_values_in_HSE06_MHz": [-16.1, -15.9, -13.2], "axis_of_b_in_HSE06": "-0.47 0.67 0.58", "quadrupole_coupling_eQVzz/h_MHz": {"HSE06": -2.61, "DD-PBE0": -2.75, "r²SCAN": -2.28, "PBEsol": -2.13}, "η_in_HSE06": 0.87}, {"nucleus": "¹⁷O", "count": 1, "place_Å": "1.72 -0.02 2.13", "from_the_nearest_atom_with_the_most_spin_Å": 2.89, "neighbours": "3 Al at 1.85 to 2.01 Å and 1 Ga at 1.89 Å", "spin_on_each_atom": {"HSE06": 0.021, "DD-PBE0": 0.02, "r²SCAN": 0.026, "PBEsol": 0.028}, "spin_in_its_sphere_in_HSE06": {"p": 0.02}, "isotropic_a_MHz": {"HSE06": -0.46, "DD-PBE0": -0.95, "r²SCAN": -1.63, "PBEsol": 0.09}, "core's_part_of_a_in_HSE06_MHz": 3.29, "axial_b_MHz": {"HSE06": -4.2, "DD-PBE0": -4.02, "r²SCAN": -4.82, "PBEsol": -4.91}, "principal_values_in_HSE06_MHz": [-8.87, 3.78, 3.7], "axis_of_b_in_HSE06": "0.42 -0.55 0.72", "quadrupole_coupling_eQVzz/h_MHz": {"HSE06": -3.04, "DD-PBE0": -3.05, "r²SCAN": -2.97, "PBEsol": -2.96}, "η_in_HSE06": 0.88}, {"nucleus": "²⁷Al", "count": 1, "place_Å": "2.42 4.21 -1.30", "from_the_nearest_atom_with_the_most_spin_Å": 3.31, "neighbours": "6 O at 1.85 to 1.97 Å", "spin_on_each_atom": {"HSE06": -0.001, "DD-PBE0": -0.001, "r²SCAN": -0.001, "PBEsol": 0.0}, "spin_in_its_sphere_in_HSE06": {"s": -0.001, "p": -0.001}, "isotropic_a_MHz": {"HSE06": -7.7, "DD-PBE0": -7.21, "r²SCAN": -8.15, "PBEsol": -6.61}, "axial_b_MHz": {"HSE06": 0.56, "DD-PBE0": 0.52, "r²SCAN": 0.57, "PBEsol": 0.6}, "principal_values_in_HSE06_MHz": [-8.52, -8.02, -6.57], "axis_of_b_in_HSE06": "0.46 0.88 0.12", "quadrupole_coupling_eQVzz/h_MHz": {"HSE06": 1.96, "DD-PBE0": 1.91, "r²SCAN": 1.83, "PBEsol": 1.72}, "η_in_HSE06": 1.0}], "agreement_between_methods": {"about": "Each is against HSE06. The overlap is 1 − Σ|s − s′|/Σ(|s| + |s′|) over all atoms, and is 1 where their spins are the same. The counts and the mean are over the shells above that have a principal value of 5 MHz or more in HSE06, and the mean is of the changes' sizes, in the principal value whose axis lies nearest to that of HSE06's largest.", "DD-PBE0": {"overlap_of_the_atoms'_spins": 0.95, "shells_with_the_same_sign_of_a": "8 of 8", "same_strongest_shell": true, "mean_change_in_the_largest_principal_value_percent": 5}, "r²SCAN": {"overlap_of_the_atoms'_spins": 0.9, "shells_with_the_same_sign_of_a": "8 of 8", "same_strongest_shell": true, "mean_change_in_the_largest_principal_value_percent": 11}, "PBEsol": {"overlap_of_the_atoms'_spins": 0.79, "shells_with_the_same_sign_of_a": "7 of 8", "same_strongest_shell": true, "mean_change_in_the_largest_principal_value_percent": 25}}, "host_crystal": {"space_group": "R-3c", "primitive_cell_Å": ["-4.7596 0.0000 0.0000", "2.3798 -4.1219 0.0000", "-2.3798 1.3740 4.3321"], "supercell_matrix": [[-2, -3, -1], [0, 2, -1], [3, 0, -1]], "nearest_image_Å": 12.7}, "run_times": ["a rough start in PBEsol or PBEsol+U, an HSE06 relaxation, and the couplings in HSE06 and then in the three other methods, in VASP (190 atoms): 5,197 s on 16 vCPUs (AMD EPYC)."]}